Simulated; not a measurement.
{"formula": "ScV2", "space_group": "I4/mmm", "property": "optical response and colour of a metal", "method": {"name": "r²SCAN", "program": "dft", "known_error": "In our tests on 21 metals, its reflectance near 633 nm missed the measured one by 4 percentage points in the median, but by 19 to 28 in copper, TiN and AuAl₂, and in an earlier test by 38 in VN."}, "notes": ["The spectrum is that of independent particles, without local fields or spin–orbit coupling. The free electrons' damping isn't calculated, but taken as 0.1 eV. The transitions between bands are smeared by 0.1 eV, and their lifetimes, which would smooth peaks and dips, are left out.", "A reflectance is a flat surface's at normal incidence, and the colour is that of its mirror reflection in daylight. They and ε are means over polarisations. The film is free-standing and has that mean ε, and the sunlight is AM1.5G. The sphere is far smaller than the wavelength, and a value for a range is a mean over photon energy.", "These are the figures of the magnetic order that is given, and can change much with that order. The plasma energy and colour can be far off if the moments are false.", "The lowest plasmon is taken as the first energy at which ε₁ rises through zero with an ε₂ under 2, or under 5 if that zero is sharp. The strongest peak of energy loss can lie far higher. Over 8 eV ε₁ often grazes zero, so the plasmon can be many eV wide, and another zero could have counted. Its energy hasn't been tested against measurement.", "The remaining notes are on the crystal's structure and ground state.", "r²SCAN can give a metal moments that are too large, or that the real one lacks, and can choose the wrong order.", "r²SCAN's large moments on V made several metals' volumes over 5% too large in our tests."], "structure": {"cell": {"a": 3.277, "c": 9.722}, "sites": [["Sc", "2a", 0, 0, 0], ["V", "4e", 0, 0, 0.3049]], "relaxed_in": "r²SCAN", "starting_structure": "a calculated one from the Alexandria database"}, "values": {"unscreened_plasma_energy_of_free_electrons_eV": 3.21, "least_unscreened_plasma_energy_over_polarisations_eV": 2.86, "polarisation_of_plasmon_and_onset": "across c", "lowest_plasmon_eV": 9.32, "interband_onset_eV": null, "reflectance_percent": {"450 nm": 54, "550 nm": 52, "633 nm": 51, "650 nm": 50}, "permittivity_at_633_nm": {"ε1": 13, "ε2": 23}, "interband_ε2": {"0.5 eV": 33, "0.75 eV": 24, "1 eV": 25, "1.25 eV": 20, "1.5 eV": 19, "2 eV": 25, "3 eV": 19, "5 eV": 7.9}, "colour_CIELAB": {"L*": 78, "a*": 0, "b*": -1, "C*": 1}, "sunlight_absorbed_by_an_opaque_piece_percent": 47, "daylight_through_a_10_nm_film_percent": 18, "width_of_hyperbolic_range_eV": 0.0, "absorption_of_a_small_sphere_in_water_um2_per_um3": {"400 to 700 nm": 10, "700 to 1350 nm": 4.8}, "mean_interband_ε2_from_800_to_2500_nm": 23}, "ground_state": {"method": "r²SCAN", "program": "dft", "energy_above_hull_meV_per_atom": 104, "magnetic_order": "antiferromagnetic"}, "notes_on_the_results": {"notes": ["The free electrons' plasma energy is 3.21 eV (3.4 across c and 2.9 along c). The plasmon is given for light polarised across c, where the crystal conducts best. That polarisation's ε₁ first rises through zero at 0.84 eV, but with an ε₂ of 20 that is too damped to count as a plasmon. The lowest zero that is sharp, or has little loss, is the plasmon at 9.32 eV.", "Up to 8 eV, the mean ε₂ of the transitions between bands has local peaks of 25 at 2.1 eV and 4.6 at 7.2 eV. For light polarised across c, the ε₂ of the transitions between bands is already over 1 at 0.3 eV, the lowest energy that is looked at, so no onset is given. A clear window, in which it stays under 1 just above the plasmon, is looked for only where the plasmon lies under 5 eV.", "The absorption of a small sphere of it in water has no strong, clear peak between 0.5 and 5 eV, but rises to 60 μm² per μm³ by 5 eV. The sphere's plasmon needs ε₁ near −3.5 and a small ε₂.", "From 0.44 eV to 0.83 eV, ε₁ is negative for one polarisation and positive for another, and that is the widest of several such stretches. But to count as hyperbolic it has to be larger in size than ε₂ in both, and no such range is 0.05 eV wide. Within that stretch it comes nearest at 0.56 eV, where ε is −28 + 42i across c and 21 + 14i along c."]}, "run_times": {"this_property": ["r²SCAN single point with independent-particle optics (3 atoms, 4,500 k-points, 2,250-point k-mesh for the optics, 51 bands, k·p interpolation between the k-points, spin-polarised): 93 s on 4 vCPUs (AMD EPYC)."]}}